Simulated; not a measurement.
{"formula": "BaPd2Sn2", "space_group": "P2_1/m", "property": "orbital make-up of the electronic states", "method": {"name": "r²SCAN, with Löwdin's projections of the states", "program": "our DFT code", "known_error": "In our tests on 61 crystals, our DFT code and VASP agreed within 0.05 eV on a centre and 1 point on a share nine times in ten, but another choice of orbitals often changes a share by 10 to 60% of itself, and typically moves a centre by 0.1 eV, or by 0.3 for an early metal's d and 0.7 for a metal's p."}, "notes": ["Our DFT code projects the states on free atoms' orbitals, made orthogonal by Löwdin's method, and our own script averages over energy, so counts and shares are approximate.", "A shell's centre is the mean energy of the middle 80% of its filled states, over all its element's atoms, and its marks are the means around their 10% and 90% points. Its count includes its share of the bonds, so a formally empty shell has one too.", "Energies are from the Fermi level, and states are counted down to −12 eV, or −17 for Ba 5p, Sn 5s and Sn 5p. A shell may have gaps between its marks, so its centre is a mean and needn't be a level. Weight in a distant band can pull a mark far out, and the centre too.", "Densities of states are of both spins, and are converged to about 5%, except beside narrow peaks and in dips. Those at the Fermi level are averaged over about 0.1 eV, so beside a steep edge they take in its tail.", "The rest of the states lies in shells that aren't named, such as most elements' outer s, or in no orbital, as between the atoms. Most metals' empty p shells aren't projected on, so their neighbours' counts and shares take in part of that weight.", "The empty d shell of Ba is projected on for the shares, and not for the counts.", "The d shell of Ba is wide enough to take in part of the neighbours' states, so its weight at the Fermi level can be too high.", "These states are calculated without spin–orbit coupling, which would split Ba 5p and Sn 5p."], "values": {"filled_shells": {"Ba 5p": {"electrons_per_atom": 6.0, "centre_eV": -13.49, "lower_mark_eV": -13.6, "upper_mark_eV": -12.7}, "Pd 4d": {"electrons_per_atom": 9.4, "centre_eV": -3.12, "lower_mark_eV": -4.2, "upper_mark_eV": -1.9}, "Sn 5s": {"electrons_per_atom": 1.5, "centre_eV": -7.3, "lower_mark_eV": -8.8, "upper_mark_eV": -2.1}, "Sn 5p": {"electrons_per_atom": 2.9, "centre_eV": -2.56, "lower_mark_eV": -5.4, "upper_mark_eV": -0.4}}, "states_at_the_fermi_level_per_eV_per_atom": 0.49, "mean_states_per_eV_per_atom_in_ranges_from_the_fermi_level": {"−1.5 to 0 eV": 0.55, "−0.3 to 0 eV": 0.51, "0 to 0.3 eV": 0.48, "0 to 1.5 eV": 0.45}, "shares_at_the_fermi_level_percent": {"Sn 5p": 50, "Ba 5d": 19, "Pd 4d": 19, "Sn 5s": 4, "the rest": 7}, "states_at_the_fermi_level_per_eV_per_atom_of_its_element": {"Ba 5d": 0.48, "Pd 4d": 0.24, "Sn 5s": 0.054, "Sn 5p": 0.62}}, "structure": {"cell": {"a": 4.843, "b": 4.776, "c": 10.611, "beta": 92.14}, "sites": [["Ba", "2e", 0.2352, 0.25, 0.2467], ["Pd", "2e", 0.264, 0.25, 0.6287], ["Pd", "2e", 0.8056, 0.25, 0.0028], ["Sn", "2e", 0.2922, 0.25, 0.8896], ["Sn", "2e", 0.7535, 0.25, 0.5003]], "relaxed_in": "r²SCAN", "starting_structure": "a calculated one from the Open Quantum Materials Database"}, "ground_state": {"method": "r²SCAN", "program": "our DFT code", "energy_above_hull_meV_per_atom": 0, "magnetic_order": "none"}, "notes_on_the_results": {"notes": ["Within 1.5 eV of the Fermi level the density of states, per eV and atom and averaged over about 0.1 eV, is highest (0.65) at −0.85 eV. Within 1.5 eV of the Fermi level it is lowest (0.29) at the upper end of that range."]}, "run_times": {"this_property": ["Our DFT code, r²SCAN single point with density of states, 2 runs (10 atoms, 256 k-points, 1,372-point k-mesh for the density of states): 97 s to 2.1 min each on 16 vCPUs (Intel Xeon).", "Of these, the runs added for the analysis of the shells (methods run: r²SCAN) used 33 vCPU-minutes.", "Of these, the runs added for the analysis of the Fermi level (methods run: r²SCAN) used 26 vCPU-minutes.", "A calculation may also rest on runs that weren't added for it."]}}